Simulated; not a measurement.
{"formula": "CsRbK2V2O7", "space_group": "C2/m", "property": "band gap", "method": {"name": "HSE06, without phonons or spin–orbit coupling, but for the values that name the coupling", "program": "dft"}, "structure": {"cell": {"a": 10.826, "b": 6.502, "c": 7.377, "beta": 103.94}, "sites": [["Cs", "2a", 0, 0, 0], ["Rb", "2c", 0, 0, 0.5], ["K", "4i", 0.3162, 0, 0.3118], ["V", "4i", 0.3666, 0, 0.7952], ["O", "2b", 0, 0.5, 0], ["O", "4i", 0.2268, 0, 0.8551], ["O", "8j", 0.1215, 0.289, 0.3325]], "relaxed_in": "r²SCAN", "starting_structure": "a calculated one from the Open Quantum Materials Database"}, "values": {"band_gap_eV": 5.07, "gap_type": "direct", "valence_top_at": "Γ", "conduction_bottom_at": "Γ", "least_direct_gap_eV": 5.07, "band_gap_with_spin_orbit_eV": 5.06}, "ground_state": {"method": "r²SCAN", "program": "dft", "energy_above_hull_meV_per_atom": 37, "band_gap_eV": 3.87, "magnetic_order": "none"}, "notes_on_the_results": {"notes": ["The gap with spin–orbit coupling is HSE06's, less the 0.01 eV that the coupling takes from the gap in r²SCAN on this structure."], "on_the_method": {"known_error": "In our tests on 35 oxides of early transition metals to which it gave over 4 eV, HSE06's gap was always wider than the measured one, mostly an edge of absorption, by 1.0 eV on average."}}, "run_times": {"this_property": ["HSE06 single point with band energies (13 atoms, 3×3×3 k-mesh, bands at 5 k-points): 17 s on 16 vCPUs (Intel Xeon).", "r²SCAN+SOC single point with band energies (13 atoms, 36 k-points, with a search for the band edges over many further k-points): 15 s on 16 vCPUs (Intel Xeon).", "Together these used 8.5 vCPU-minutes.", "Of these, the runs added for a study of the band edges with spin–orbit coupling (methods run: r²SCAN+SOC) used 4.0 vCPU-minutes.", "A calculation may also rest on runs that weren't added for it."]}}